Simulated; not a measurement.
{"property": "capture of carriers at a defect's level", "host": "monoclinic HfO₂", "formula": "HfO2", "space_group": "P2_1/c", "defect": "F on a site of O next to F on a site of O", "symbol": "F_O–F_O", "level": "(0/-1)", "lies_on": "site 2 of O's 2 kinds (3 Hf at a mean 2.08 Å in the crystal) and site 2 of O's 2 kinds (3 Hf at a mean 2.08 Å in the crystal)", "series": ["Capture at the levels of F_O–F_O in monoclinic HfO₂", "Capture at the (0/-1) level of F_O in monoclinic HfO₂, alone and with a neighbouring defect"], "method": "Every value is calculated by DFT, and not measured, in our plane-wave PAW DFT code. Each is under its method's name: the screened hybrid HSE06; DD-r²SCAN, which is r²SCAN with a share of 1/ε∞ = 0.22 of unscreened exact exchange; the middle-range hybrid HISS; or plain r²SCAN, whose gap is too narrow. The cell has 144 sites, on r²SCAN's lattice, with one mean-value k-point and smooth cutoffs centred on 510 eV (HSE06 and HISS) and 570 eV (DD-r²SCAN and r²SCAN). Each charge's start came from a search of many sites, shapes and spins in r²SCAN and HSE06, on an earlier build. HSE06 relaxed those starts. To find two states that a downhill path joins, one charge's structure is then given the other charge and relaxed. Each method relaxed both states at those spins, and followed each along the line through the minima, with closed shells kept unpolarised. Lower electronic states were searched for at both minima's structures, and not at the other points. The points take a looser SCF tolerance than the default, which moved a test's energy by under 0.2 meV. Where the carrier leaves its orbital on the defect, the difference of the two curves is extended as a straight line. Levels have Kumagai and Oba's correction (Phys. Rev. B 89, 195205), and count from that method's own band edges. The ions beyond the cell are added, as a second vibration that a point charge displaces, to the relaxation energies, Huang–Rhys factors, light, barriers and cross-sections. Cross-sections follow Alkauskas, Yan and Van de Walle (Phys. Rev. B 90, 075202), on each method's anharmonic curves. All take HSE06's electron–phonon coupling with the bands within 26 meV of the edge, uncorrected for the cell's charge, and a point charge's Sommerfeld factor at HSE06's harmonic mean mass. That analysis is by our own code. There is no spin–orbit coupling, dispersion term, vibrational entropy or narrowing of the gap by vibrations.", "lab_check": {"result": "This kind missed most of the marks that were set before it was compared with measurements. Only its levels passed. The figures are HSE06's, mostly for Si, Ge and GaN, and no gate oxide or silicon nitride was checked.", "levels": "Passed in HSE06 and DD-r²SCAN, and missed in the other two. 55 of 57 were found, and missed by 0.13 eV on average (10% of the gap), and by up to 0.67. DD-r²SCAN's missed by 0.13, HISS's by 0.18 and r²SCAN's by 0.28. Differences within a host missed by 0.14 eV, which is 90% of their mean size, though those over 0.2 eV had the right sign in 93% of pairs. The only three in oxides (Ga₂O₃ and ZnO) were all about 0.4 eV too shallow (34 to 71% of their depth). HSE06's gaps of GaN and AlN are 8% too narrow, and the other hybrids' 5 to 16% too wide. Oxides' gaps may be further off.", "relaxation_energies": "Missed. 20 were too large by 0.17 eV on average (53% of the measured mean), as an offset and not a factor, and the other hybrids' were larger still. In GaN about 0.07 eV of that comes from how the measured ones are defined. Changes within a host were good to 28%, and those over 0.1 eV had the right sign in 96% of pairs. Ten phonon energies were 37% too low, largely as they leave out the ions beyond the cell.", "light": "Missed. All 16 energies were too low, by 0.45 eV on average (17%; DD-r²SCAN's missed by 12% and HISS's by 11%) and by up to 1.3 in ZnO, though changes over 0.2 eV within a host all had the right sign. Ten widths in GaN were within 11% on average, but their order was unreliable.", "cross_sections": "Missed badly. 30 of 44 got a value. The 16 that release under three times their relaxation energy were off by a median factor of 10, and by up to 10⁵. The other 14 were off by a median factor of about 6,000, and by up to 10¹⁰ or more, nearly all too low, as were all 7 at attractive centres.", "barriers": "Missed. The cross-sections' own had a value for only 11, which missed by 0.02 eV on average, or as much as their size. Of the 16 classical barriers on the curves, 8 were under 0.1 eV, and the rest were 0.12 to 2.3 eV. So a high barrier or a small cross-section here doesn't show that the real capture is slow."}, "known_error": "A random sample, of 69 levels of 25 defects, was repeated in HSE06 in a cell about twice as large, at one k-point. In gaps over 2 eV the levels moved by 0.3% of the gap on average, the relaxation energies by 1.5% of their mean and the barriers by 5% of theirs. In narrower gaps those were 1.3%, 7% and 27%, the last mostly in a few cases. Cross-sections typically moved under twofold, but at worst by over 10⁵ (in Ge). By the later, fuller set of those repeats, about one in nine distances between the minima, and one in seven Huang–Rhys factors, moved by 10% or more. Searching 26 crossings in all coordinates changed their barriers by about 20% of their mean, and lowered 5 by over 0.1 eV. In a small cell, VASP's HSE06 repeated 172 sums of the two relaxation energies to 0.3% of their mean in the wider gaps, and to 0.5% in the narrower. In one more it ended in another electronic state, and was 55% higher. A barrier that rests on an extended curve is rough. Searching 61 defects again, with three times the random moves, found a lower state at 7 of their 183 stable charges (4%).", "definitions": "Q is the mass-weighted distance along the straight line from the higher charge's minimum (x = 0) to the lower's (x = 1). A charge's relaxation energy is its energy at the other's structure above its own minimum. Its phonon energy is from the cell's curvature along Q about that minimum, and its Huang–Rhys factor counts the phonons in its relaxation. A barrier on the curves is the least classical energy at which the two states meet, with the carrier at its band's edge. Tunnelling or a crossing off the line can make a real activation energy far lower, and a repulsive centre's field adds to it. Marcus's is (released − λ)²/4λ, for the mean relaxation energy λ, where the two are within twofold. A capture is inverted if it releases more than the final charge's relaxation energy. Light's energies are vertical ones, between the level and that band's edge. They're given where they lie in the gap and both charges keep the carrier on the defect, and don't show that it glows. A width is at half height, for a Gaussian. It takes one vibration along the line for all those in the cell, and so is narrower than they would give wherever soft and stiff ones both take part. A cross-section is for direct capture by many phonons alone, into one final structure, and is the coefficient over √(3kT/m), with the density-of-states mass. It leaves out capture through excited or hydrogen-like states, other vibrations, Auger capture and light, so a real one can be far larger. The carrier is taken to be in its band, though many oxides trap holes by themselves. A host's atom between the sites, with an empty site beside it, has sometimes just swung aside by about 1 Å, with its bonds whole. A small v is a vacancy.", "notes_with_values_in_HSE06_unless_they_name_another_method": ["In this host HSE06 traps a hole with no defect, about 0.11 eV from its band's edge. So a defect binds one only by as much as its level is deeper than that.", "Some of these results are doubtful; see the notes after them."], "band_gap_eV": {"HSE06": 5.72, "DD-r²SCAN": 6.58, "HISS": 6.58, "r²SCAN": 4.59}, "level_above_valence_band_eV": {"HSE06": 5.5, "DD-r²SCAN": 5.99, "HISS": 6.23, "r²SCAN": 4.65}, "distance_between_the_minima_u½Å": {"HSE06": 3.65, "DD-r²SCAN": 3.84, "HISS": 3.76, "r²SCAN": 3.76}, "longest_move_of_an_atom_Å": {"HSE06": 0.31, "DD-r²SCAN": 0.32, "HISS": 0.31, "r²SCAN": 0.33}, "part_of_each_relaxation_energy_from_ions_beyond_the_cell_eV": 0.28, "states": [{"charge": 0, "net_spin_μB": 0, "structure_in_HSE06": "One F lies 0.68 Å from a 3-fold site of O, with 3 Hf at 2.15 to 2.59 Å, 1 F at 2.27 Å and 5 O at 2.50 to 2.73 Å. One F lies between the sites, with 3 Hf at 2.21 to 2.30 Å, 1 F at 2.27 Å and 5 O at 2.55 to 2.78 Å. A 3-fold site of O is empty, 3.43 Å from the F and 1.60 Å from the F. Those two atoms are 2.27 Å apart.", "relaxation_energy_eV": {"HSE06": 1.02, "DD-r²SCAN": 1.08, "HISS": 1.1, "r²SCAN": 0.94}, "phonon_energy_meV": {"HSE06": 21, "DD-r²SCAN": 21, "HISS": 21, "r²SCAN": 19}, "Huang_Rhys_factor": {"HSE06": 39.0, "DD-r²SCAN": 42.0, "HISS": 42.0, "r²SCAN": 38.0}}, {"charge": -1, "net_spin_μB": 1, "structure_in_HSE06": "One F lies 0.92 Å from a 3-fold site of O, with 2 Hf at 2.17 to 2.18 Å, 1 F at 2.29 Å and 4 O at 2.45 to 2.77 Å. One F lies between the sites, with 4 Hf at 2.24 to 2.78 Å, 1 F at 2.29 Å and 5 O at 2.53 to 2.75 Å. A 3-fold site of O is empty, 3.69 Å from the F and 1.73 Å from the F. Those two atoms are 2.29 Å apart.", "relaxation_is_a_rough_one_from_an_extended_curve_in": "HSE06, DD-r²SCAN, HISS and r²SCAN", "relaxation_energy_eV": {"HSE06": 0.9, "DD-r²SCAN": 0.86, "HISS": 0.89, "r²SCAN": 0.66}, "phonon_energy_meV": {"HSE06": 22, "DD-r²SCAN": 22, "HISS": 23, "r²SCAN": 19}, "Huang_Rhys_factor": {"HSE06": 32.0, "DD-r²SCAN": 30.0, "HISS": 30.0, "r²SCAN": 23.0}}], "electron_capture": {"reaction": "F_O–F_O(0) + e⁻ → F_O–F_O(-1)", "centre": "neutral", "energy_released_eV": {"HSE06": 0.22, "DD-r²SCAN": 0.59, "HISS": 0.34, "r²SCAN": -0.06}, "barrier_rests_on_an_extended_curve_in": "HSE06, DD-r²SCAN and r²SCAN", "barrier_on_the_curves_eV": {"DD-r²SCAN": 0.03}, "Marcus's_barrier_eV": {"HSE06": 0.14, "DD-r²SCAN": 0.04, "HISS": 0.11, "r²SCAN": 0.23}, "absorbed_light_that_frees_the_carrier_eV": {"HSE06": 1.24, "DD-r²SCAN": 1.67, "HISS": 1.44, "r²SCAN": 0.87}, "direct_multiphonon_cross_section_at_300_K_cm²": {"HSE06": 9.5e-18, "DD-r²SCAN": 9.3e-16, "HISS": 4e-17, "r²SCAN": 2.6e-19}, "its_range_among_the_hybrids_in_decades": 2.0, "in_HSE06": {"coupling_eV_per_u½Å": 0.0072, "coupling_taken_at": "F_O–F_O(-1)", "Sommerfeld_factor_at_300_K": 1.0, "coefficient_at_300_K_cm³_per_s": 8.9e-11, "cross_section_cm²": {"150 K": 1e-18, "450 K": 2.4e-17}, "its_activation_energy_near_300_K_eV": 0.07}}, "hole_capture": {"reaction": "F_O–F_O(-1) + h⁺ → F_O–F_O(0)", "centre": "attractive", "energy_released_eV": {"HSE06": 5.5, "DD-r²SCAN": 5.99, "HISS": 6.23, "r²SCAN": 4.65}, "barrier_on_the_curves_eV": {"HSE06": "over 2.5", "DD-r²SCAN": "over 2.5", "HISS": "over 2.5", "r²SCAN": "over 2.5"}, "Marcus's_barrier_eV": {"HSE06": "over 2.5", "DD-r²SCAN": "over 2.5", "HISS": "over 2.5", "r²SCAN": "over 2.5"}, "emitted_light_eV": {"HSE06": 4.48, "DD-r²SCAN": 4.91, "HISS": 5.14, "r²SCAN": 3.71}, "its_width_at_0_K_eV": {"HSE06": 0.48, "DD-r²SCAN": 0.48, "HISS": 0.49, "r²SCAN": 0.46}, "doubts_on_the_cross_section": "In HSE06 the capture releases over three times its relaxation energy, where one vibration gives far too little, and other routes usually take over. The coupling along the line is very weak, as it is where symmetry forbids it, so other vibrations, or a band just past the edge, may carry the capture. An attractive centre often captures much faster through its hydrogen-like states.", "direct_multiphonon_cross_section_at_300_K_cm²": {"HSE06": "under 1e-24", "DD-r²SCAN": "under 1e-24", "HISS": "under 1e-24", "r²SCAN": "under 1e-24"}, "in_HSE06": {"coupling_eV_per_u½Å": 0.0005, "coupling_taken_at": "F_O–F_O(-1)", "Sommerfeld_factor_at_300_K": 15.0}}, "agreement_between_methods": {"the_level_lies": {"in the gap's upper half": "HSE06, DD-r²SCAN and HISS", "outside the gap": "r²SCAN"}, "the_lower_barrier_on_the_curves_is": {"the electron's": "HSE06, DD-r²SCAN, HISS and r²SCAN"}, "the_electron's_capture_is": {"not inverted": "HSE06, DD-r²SCAN, HISS and r²SCAN"}, "the_hole's_capture_is": {"inverted": "HSE06, DD-r²SCAN, HISS and r²SCAN"}, "range_of_λ_among_the_hybrids_as_percent_of_its_mean": 3}, "atoms_in_HSE06": {"orbital_that_takes_the_carrier": "By Löwdin's projections at x = 0.5 and one k-point, which can make like atoms differ, it has 32% on Hf2 (mostly d), 17% on Hf4 (mostly d), 9% on Hf8 (mostly d), 8% on Hf7 (mostly d) and 7% on Hf1 (mostly d), and 6% on the half of the atoms that is furthest from the defect.", "bonds_and_near_distances_that_change_most_Å_from_0_to_-1": ["Hf2–F1 2.588 → 2.965", "Hf3–F2 3.137 → 2.782", "Hf6–F1 3.127 → 2.865", "Hf2–Hf4 3.31 → 3.08", "O8–Hf2 2.379 → 2.591", "Hf7–O1 2.266 → 2.130", "Hf4–O9 2.157 → 2.216"], "columns": "atom | place at x = 0, in Å from the defect's middle | move to x = 1, in Å | moments at x = 0 and 1, in μB | Bader charges likewise", "nearest_atoms": ["F1 | -0.35 -0.95 1.57 | -0.06 -0.04 0.26 | 0.00 0.01 | -0.81 -0.82", "F2 | 0.07 0.63 -0.01 | 0.17 -0.19 0.18 | 0.00 0.01 | -0.84 -0.85", "Hf1 | 1.84 1.30 -1.31 | 0.00 0.00 0.02 | 0.00 0.00 | 2.45 2.50", "Hf2 | -0.85 -1.13 -0.97 | 0.05 0.07 -0.15 | 0.00 0.36 | 2.46 2.08", "Hf3 | 1.66 -1.69 1.38 | -0.06 0.03 -0.01 | 0.00 0.01 | 2.78 2.79", "Hf4 | -0.44 0.92 -3.52 | -0.01 -0.05 0.04 | 0.00 0.20 | 2.25 2.10", "Hf5 | -1.30 1.02 1.77 | 0.01 -0.03 0.02 | 0.00 0.00 | 2.81 2.80", "O1 | -1.98 -0.14 -2.49 | -0.19 0.06 -0.02 | 0.00 0.05 | -1.42 -1.45", "O2 | 0.49 -3.26 2.00 | 0.01 -0.02 -0.03 | 0.00 0.00 | -1.35 -1.35", "O3 | 1.25 1.99 -3.19 | -0.02 0.00 0.04 | 0.00 0.00 | -1.37 -1.37", "O4 | -0.61 0.39 3.71 | -0.04 0.07 0.08 | 0.00 0.00 | -1.35 -1.35", "O5 | 0.88 2.97 -0.62 | -0.04 -0.04 0.03 | 0.00 0.00 | -1.35 -1.36", "O6 | -2.37 -0.10 0.13 | 0.04 -0.01 0.01 | 0.00 0.01 | -1.40 -1.42", "O7 | 0.41 2.07 2.08 | -0.01 0.01 0.03 | 0.00 0.00 | -1.35 -1.35", "O8 | -1.97 -2.78 0.34 | -0.04 -0.04 0.03 | 0.00 0.00 | -1.40 -1.39", "Hf6 | -1.74 -1.19 4.36 | 0.01 0.00 0.00 | 0.00 0.00 | 2.77 2.77", "Hf7 | -3.10 1.41 -1.28 | 0.03 -0.02 0.01 | 0.00 0.06 | 2.77 2.74", "O9 | -1.12 2.44 -4.89 | -0.02 -0.01 -0.01 | 0.00 0.01 | -1.41 -1.41", "Hf8 | -2.67 -1.64 -3.92 | 0.03 0.01 0.01 | 0.00 0.08 | 2.77 2.72"]}, "curves_in_HSE06": {"columns": "x | Q in u½Å | the cell's energy in eV above its own minimum, of F_O–F_O(0) | of F_O–F_O(-1). Brackets mark a point that the curve leaves out, as one charge's electrons are changing their state there or before it, and a dash one that wasn't obtained.", "points": ["-1.74 | -6.35 | 2.656 | (2.899)", "-1.35 | -4.92 | 1.448 | (1.715)", "-0.92 | -3.37 | 0.626 | (0.918)", "-0.45 | -1.64 | 0.140 | (0.458)", "0.00 | 0.00 | 0.000 | (0.331)", "0.25 | 0.91 | 0.043 | (0.299)", "0.50 | 1.83 | 0.175 | 0.158", "0.75 | 2.74 | 0.403 | 0.044", "1.00 | 3.65 | 0.736 | 0.000", "1.46 | 5.31 | 1.647 | 0.178", "1.82 | 6.65 | 2.706 | 0.625", "2.20 | 8.03 | 4.134 | 1.421", "2.58 | 9.41 | 5.965 | 2.624"]}, "host_crystal": {"primitive_cell_Å": ["5.1136 0.0000 -0.0068", "0.0000 5.1816 0.0000", "-0.8647 0.0000 5.2237"], "supercell_matrix": [[-1, 2, -1], [1, 2, 1], [2, -1, -1]], "nearest_image_Å": 12.4, "means_over_directions_in_r²SCAN": {"optical_permittivity": 4.55, "static_permittivity": 17.6, "mean_longitudinal_optical_phonon_meV": 83}, "masses_of_one_band_and_valley_in_HSE06": {"electron": {"density_of_states": 1.6, "harmonic_mean": 1.3}, "hole": {"density_of_states": 3.1, "harmonic_mean": 2.7}}}, "notes_on_the_results": {"notes_with_values_in_HSE06_unless_they_name_another_method": ["In F_O–F_O(0), F has left its site.", "In F_O–F_O(-1), F has left its site.", "In r²SCAN the level lies outside the gap, so one of the two charges would give up its carrier to a band."]}, "run_times": ["HSE06 relaxation and search for lower electronic states in our DFT code, 3 runs (144 atoms): 36 to 42 s each on one H100.", "HSE06 in our DFT code: both charges' relaxations, the points of both curves, and the searches for lower electronic states (144 atoms): 253 s on one H100.", "HSE06 relaxation of the perfect supercell, and band edges in the primitive cell, in our DFT code (144 atoms): 19 s on one H200.", "HSE06 electron–phonon couplings with the band edges in our DFT code (144 atoms): 120 s on one H100.", "DD-r²SCAN in our DFT code: both charges' relaxations, the points of both curves, and the searches for lower electronic states (144 atoms): 377 s on one H100.", "DD-r²SCAN relaxation of the perfect supercell, and band edges in the primitive cell, in our DFT code (144 atoms): 26 s on one H200.", "HISS in our DFT code: both charges' relaxations, the points of both curves, and the searches for lower electronic states (144 atoms): 312 s on one H100.", "HISS relaxation of the perfect supercell, and band edges in the primitive cell, in our DFT code (144 atoms): 49 s on one H200.", "r²SCAN in our DFT code: both charges' relaxations, the points of both curves, and the searches for lower electronic states (144 atoms): 1,914 s on 32 vCPUs (Intel Xeon 6975P-C).", "r²SCAN relaxation of the perfect supercell, and band edges in the primitive cell, in our DFT code (144 atoms): 21 s on 32 vCPUs (AMD EPYC)."]}